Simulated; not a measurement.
{"formula": "Ba2Ni2Ga", "space_group": "R-3m", "property": "magnetic ground state among collinear orders", "method": {"name": "r²SCAN+rVV10", "program": "dft", "known_error": "On metals of V to Ni other than oxides and halides in our tests, it told rightly whether a magnet has a net moment or is an antiferromagnet in 82 of 96, made strong magnets' net moments 14% too large on average, and gave moments to 13 of 22 that have no magnetic order. Its competing phases and elements may have used one too. Put on one zero, their energies agreed within 0.13 meV per atom in nine of ten, but about one magnetic run in fifty ended in another state."}, "notes": ["The moments are spins alone, and a site's is that within a sphere whose radius is about 0.4 of its atom's shortest bond.", "The polarisation is averaged over about 0.1 eV.", "r²SCAN+rVV10 can give a metal moments that are too large, or that the real one lacks, and can choose the wrong order."], "caution": "Some of these results are doubtful; see the notes after them.", "values": {"magnetic_order": "ferromagnetic", "kind_of_order_is_decided_in_this_method": false, "net_moment_μB_per_formula_unit": 0.95, "magnetisation_T": 0.079, "site_moments_μB": {"Ba": 0.06, "Ni": 0.07}, "spin_polarisation_at_fermi_level_percent": 1, "list_of_orders": [{"order": "parallel spins", "energy_meV_per_magnetic_atom": 0}, {"order": "no moments", "energy_meV_per_magnetic_atom": 39}]}, "structure": {"cell": {"a": 4.195, "c": 27.551}, "sites": [["Ba", "6c", 0, 0, 0.4268], ["Ni", "6c", 0, 0, 0.32], ["Ga", "3a", 0, 0, 0]], "relaxed_in": "r²SCAN+rVV10", "starting_structure": "a calculated one from the Alexandria database"}, "ground_state": {"method": "r²SCAN+rVV10", "program": "dft", "energy_above_hull_meV_per_atom": 0}, "notes_on_the_results": {"notes": ["By their coarse meshes of k-points, the list's energies can be several meV off.", "The magnetic order is undecided, since a rougher run with opposed spins, which are slight within the atomic spheres, ended near or below parallel spins and wasn't followed up. The values are for the lowest of the other states.", "No state is clearly lower than this one, of those found from six collinear starts. The list's distances and energies, per Ni, are from rougher runs with fewer k-points, on the structure relaxed from parallel spins. With the two compared states relaxed and with the full k-points, the best other state lies 31 meV per Ni higher. Most of the moment lies outside the spheres of the atoms that count as magnetic, so these energies aren't couplings between those atoms' spins. One rougher run, whose opposed spins are slight within the atomic spheres, ended 0.7 meV per Ni above parallel spins, and isn't counted among the other states. So parallel spins may lead by less or not at all."]}}